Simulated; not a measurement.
{"formula": "NiB4", "space_group": "R-3m", "property": "relaxed structure and formation energy", "method": {"name": "r²SCAN", "program": "dft", "known_error": "On alloys and other crystals with few anions or none in our tests, it missed measured formation enthalpies by 0.05 eV per atom and volumes by 1.5% on average. Its competing phases and elements may have used any of our builds. Put on one zero, their energies agreed within 0.13 meV per atom in nine of ten, but about one magnetic run in fifty ended in another state."}, "notes": ["A learned potential took the relaxation's first steps, and DFT finished it. No distortion of lower symmetry was looked for, except any that an order of spins or orbitals brings, so the crystal may be unstable against one.", "The hull is built from a list of measured and predicted phases of these elements, in the same method. Most of those were relaxed by a learned potential and then loosely by DFT, which in a few left the potential's cell as it was.", "In our tests the cohesive energies of 22 transition metals missed by 0.4 eV per atom on average, and a compound carries its elements' errors in proportion.", "The states at the Fermi level are averaged over about 0.1 eV.", "A label such as B1 counts that element's sites, in the structure's order.", "The formation energy is relative to ferromagnetic fcc Ni and α-rhombohedral B."], "structure": {"cell": {"a": 2.903, "c": 14.948}, "sites": [["Ni", "3a", 0, 0, 0], ["B", "6c", 0, 0, 0.1382], ["B", "6c", 0, 0, 0.2503]], "relaxed_in": "r²SCAN", "before_relaxation": {"source": "a calculated one from the Alexandria database", "space_group": "R-3m", "cell": {"a": 2.887, "c": 15.25}, "sites": [["Ni", "3a", 0, 0, 0], ["B", "6c", 0, 0, 0.1395], ["B", "6c", 0, 0, 0.2492]]}}, "values": {"formation_energy_eV_per_atom": -0.034, "energy_above_hull_meV_per_atom": 65, "cohesive_energy_eV_per_atom": 5.92, "band_gap_eV": 0.0, "states_at_fermi_level_per_eV_per_atom": 0.16, "unenhanced_sommerfeld_coefficient_mJ_per_K2_per_mol_of_atoms": 0.38, "density_g_per_cm3": 4.65, "volume_Å3_per_atom": 7.27, "magnetic_order": "none", "dimensions_of_bonding": 3, "is_polar": false, "nearest_neighbours_Å": {"B–B": 1.68, "Ni–B": 2.07}, "neighbours": {"Ni": "8 B (2 at 2.07 and 6 at 2.09 Å)", "B1": "7 B (1 at 1.68, 3 at 1.87 and 3 at 1.88 Å) and 1 Ni at 2.07 Å", "B2": "4 B (1 at 1.68 and 3 at 1.87 Å) and 3 Ni at 2.09 Å"}, "shortest_distances_of_other_pairs_Å": {"Ni–Ni": 2.9}, "lowest_mixture_of_other_formulas": [{"formula": "B", "share_of_atoms": 0.65}, {"formula": "Ni4B3", "space_group": "Pnma", "share_of_atoms": 0.35, "formation_energy_eV_per_atom": -0.283, "structure_is_from": "the Materials Project"}], "energy_above_that_mixture_meV_per_atom": 65}, "notes_on_the_results": {"notes": ["Another structure of this formula, one built by analogy in space group Pnnm, lies 102 meV per atom above the crystal.", "No lower state came from starting with parallel spins."]}, "run_times": {"relaxation_and_ground_state": ["The learned potential PET-OMat, first guess at the structure, which DFT may not use (5 atoms): 7 s on 4 vCPUs (Intel Xeon).", "r²SCAN single point, 5 runs (5 atoms): from 3 s (864 k-points, light settings) to 7 s (2,916 k-points) on 4 vCPUs, summing to 25 s.", "r²SCAN relaxation, 2 runs (5 atoms): 5 s (1,323 k-points, 6 steps) and 7 s (2,916 k-points, 5 steps) on 4 vCPUs (AMD EPYC 9R45).", "r²SCAN single point with band energies (5 atoms, 1,323 k-points, bands at 610 k-points): 7 s on 4 vCPUs (AMD EPYC).", "Together these used 3.4 vCPU-minutes."]}}